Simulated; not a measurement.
{"film": "amorphous InGaZnO₄ of low density (5.53 g/cm³)", "defect": "an added O₂ molecule", "series": "O₂ molecules in amorphous InGaZnO₄ of low density (5.53 g/cm³), from site to site", "method": "Plane-wave PAW DFT in our DFT code, at the one k-point (¼, ¼, ¼) and at the film's own fixed lattice. r²SCAN found the structures, with the middle of a smooth cutoff at 330 eV in the searches and then at 540 eV. HSE06, DD-PBE0 and HISS are single points at those structures, at 510 eV. DD-PBE0 has 1/ε∞ = 0.292 of exact exchange, by the film's calculated ε∞, and HISS is a double range-separated hybrid. An even number of electrons was relaxed without spin, and then tested for a lower magnetic state in r²SCAN, but not in the hybrids. \"HSE06, relaxed\" is no single point, but has each structure converged again in HSE06. At each charge DFT relaxed starting structures about the site. Where a first round of those gave a form of the wanted sort, with an even number of electrons, a learned potential proposed more. The lowest form of that sort was taken, which needn't be the lowest in the cell. Where hops were searched, it then settled, step by step, into any lower minimum that it reaches with its charge kept, either over less than 0.2 eV or, if that minimum is no hop away, by a way no higher than its lowest hop. The film wasn't annealed about it. The two added O stay bonded: as a molecule at 0, a superoxide at −1 and a peroxide at −2. Unlike other even forms, the molecule was relaxed with spin, as a triplet, and has to keep at least 1.4 of its spin of 2 on its own atoms. Two separate added O may lie lower, and so may the charge −4, as two oxide ions. The first starts lay within about 3.5 Å of the chosen O, and were followed wherever they relaxed to. No dispersion correction was added, which would lower a molecule's energy in the film. Its turning and rattling are treated as harmonic vibrations, which is crude in a wide void. A formation energy has the Fermi level at the same method's conduction edge, counts O from ½O₂ at rest, and has Kumagai and Oba's correction for a charge's images. A level (q/q′) is the Fermi level at which those charges' lowest forms tie. Unless they say otherwise, levels are counted from the same method's conduction edge in the perfect cell, with its atoms at rest, so a positive one is in the band. The valence edge is that cell's highest filled level, and a level under it means that the holes would rather be in the band. Two charges' forms may lie at different places, and what is calculated from both then includes the energy of that move. The edges are from a 2×2×2 mesh through Γ. Electrons that spread over more than a quarter of the atoms are the band's, and give no value. Atoms' charges and spins, lengths and harmonic wavenumbers are r²SCAN's, the last with all but the defect's own atoms held. A free energy adds the ideal gases, those atoms' modes and an O₂'s spin states, less the chosen O's three modes for each O of the film that those atoms include or replace, and no other change in the film's vibrations or edges. To see whether the glass itself had relaxed, each of r²SCAN's forms was undone and relaxed, which can miss a gain. A form one hop away wasn't, and may include one. It's the end of a hop that was recorded, and others may end lower. In, Ga and Zn count as bonded to O, F or N within 2.65, 2.35 and 2.5 Å, and to Cl within 0.35 more. Two anions are bonded within 2.1 Å, or 2.3 with Cl. A metal's count of O leaves out an added O₂. Its bond to O is broken or made if it passes that length by 0.15 Å on both sides. Coordinates are in Å from the middle of the defect's anions, or from the O that has most of a lone hole, as are a form's distances to the chosen site and to other forms. The film's change leaves out any atom that is added or taken out, with its bonds.", "film's_making": "The film is modelled by 8 cubic, periodic and stoichiometric cells of 168 atoms, with no surface and no hydrogen of their own. A learned potential cooled each from a melt, at 10 K/ps from 1,900 to 700 K, in a swollen box that it then released, which left it less dense, with wider voids. r²SCAN relaxed the cells to zero pressure, though a cube keeps a shear stress of about 1 GPa, and aged them: it put a vacancy (neutral, and +2) or a proton at each O, or a hydride beside each metal atom, relaxed, undid that and relaxed again, and kept any form that was over 0.04 eV lower with no O–O or metal–metal bond. A wider search can still find lower ones. A sputtered or ALD film isn't made so, and its structure may differ.", "known_errors": "At 30 sites of ten such defects in three compositions, r²SCAN's search was repeated with up to twice the starts and other random shakes. Of their 55 forms, 51 kept their energy within 0.05 eV. The other four differed by 0.3 to 0.5 eV (20 to 35% of r²SCAN's mean gap), two each way, so a search can miss a lower form. In cells four times as large, relaxed again in r²SCAN at the lower cutoff and with no new search, 55 formation energies moved by 0.13 eV, and 39 levels by 0.12 (root mean squares; both about 9% of that gap). Those of charged added O, of two holes and of two trapped electrons moved by up to 0.5. At the same structures, 16 r²SCAN levels differed in VASP by 0.04 eV, and 47 formation energies by 0.08 (root mean squares; 3 and 6% of that gap). From each method's conduction edge, 27 two-electron levels of added O, and of N, F or Cl in an O's place, lay on average 0.60 eV higher in r²SCAN than in the RPA with G₀W₀'s edge, and 0.42 higher in HSE06 (20 and 14% of G₀W₀'s gap). DD-PBE0's and HISS's differed from the RPA's by 2 and 4% of it (root mean squares).", "lab_check": "No energy or level of this defect in an amorphous film was compared with a measurement, so those and their trends with composition are unchecked. We found no sound measured energy of a peroxide of In, Ga or Zn. In crystals, the enthalpies of making Li₂O₂, SrO₂ and BaO₂ from their metals' oxides and O₂ were compared with measured ones, at 298 K and with r²SCAN's harmonic modes. HSE06's were too high by 0.29 eV for each added O (a root mean square; 49% of their size), which misses our bar of 0.2 eV, DD-PBE0's by 49%, HISS's by 41% and r²SCAN's by 27%. HSE06's changes between metals were off by 17% of the measured changes, within our bar of 50%. HSE06's gap of amorphous InGaZnO₄ is 21% under measured ones, and DD-PBE0's and HISS's are 8 to 9% over.", "cell": {"atoms": "In24 Ga24 Zn24 O96", "side_Å": 13.09, "film's_density_g/cm³": 5.53}, "site": "cell 5, site 94, an O that was chosen beside its cell's widest void", "cell's_gap_eV": {"r²SCAN": 1.24, "HSE06": 2.42, "DD-PBE0": 3.53, "HISS": 3.3, "HSE06, relaxed": 2.49}, "calculated_static_permittivity_in_the_correction": 11.0, "charges": [{"charge": "0", "starting_structures": "28, of which 1 shared their charge with a band, or had another spin on the molecule", "it_is": "a triplet O₂ molecule", "bonds": ["O–O at 1.209 Å"], "its_anions": [{"atom": "O", "its_metals_(and_how_many_O_each_has)": "none", "Bader_charge_e": -0.03, "spin": 0.93}, {"atom": "O", "its_metals_(and_how_many_O_each_has)": "none", "Bader_charge_e": -0.06, "spin": 0.91}], "from_the_chosen_site_Å": 2.52, "film's_change": {"furthest_move": "O by 0.21 Å"}, "atoms_within_3.5_Å_xyz": "O 0.55 -0.21 -0.13; O -0.55 0.21 0.13; O 1.47 0.41 2.18; O 0.21 2.31 -1.48; O -0.92 -2.27 1.44; Ga 0.27 -1.55 -2.38; O -1.28 -0.53 -2.55; Zn -1.36 1.51 -2.20; O 0.36 -2.88 -1.15; O -1.56 0.54 2.67; Zn 1.82 1.44 -2.14; Ga -2.21 -1.09 2.09; O 1.78 -0.49 -2.74; Ga 0.17 0.21 3.34; Ga -1.16 -3.25 -0.08", "its_own_atoms'_wavenumbers_cm⁻¹": [1556, 212, 192, 150, 140, 82], "formation_energy_eV": {"r²SCAN": 0.25, "HSE06": 0.63, "DD-PBE0": 0.61, "HISS": 0.55, "HSE06, relaxed": 0.62}, "to_add_for_a_free_energy_eV": {"against": "0.2 bar of O₂", "100 °C": 0.63, "250 °C": 0.86}}, {"charge": "−1", "starting_structures": "14", "it_is": "a superoxide ion", "bonds": ["O–O at 1.326 Å"], "its_anions": [{"atom": "O", "its_metals_(and_how_many_O_each_has)": "none", "Bader_charge_e": -0.27, "spin": 0.59}, {"atom": "O", "its_metals_(and_how_many_O_each_has)": "Zn at 2.08 Å (3 O), In at 2.25 Å (4 O)", "Bader_charge_e": -0.48, "spin": 0.37}], "from_the_chosen_site_Å": 4.24, "film's_change": {"furthest_move": "O by 1.90 Å", "move_over_0.5_Å": "3 O, 1 In and 2 Zn", "bonds_broken": "2 In–O and 2 Zn–O", "bonds_made": "2 In–O and 2 Zn–O"}, "atoms_within_3.5_Å_xyz": "O 0.43 -0.29 0.41; O -0.43 0.29 -0.41; Zn 0.93 0.95 -1.83; In -2.55 -0.48 -0.34; O -1.87 -1.04 1.53; O 1.06 -0.89 -2.38; Ga -0.34 -1.41 2.44; O 0.37 2.71 1.15; O 2.39 1.78 -0.94; Zn -0.61 1.85 2.60; O 0.37 0.13 3.23; O 0.90 -2.66 1.83", "its_own_atoms'_wavenumbers_cm⁻¹": [1160, 474, 292, 220, 179, 129], "highest_filled_Kohn–Sham_level,_where_it's_over_the_valence_edge_and_lies_at_the_defect,_from_the_conduction_edge_eV": {"r²SCAN": -0.74, "HSE06": -1.95, "DD-PBE0": -3.08, "HISS": -2.98, "HSE06, relaxed": -1.81}, "formation_energy_eV": {"r²SCAN": -0.03, "HSE06": 0.16, "DD-PBE0": -0.33, "HISS": -0.36, "HSE06, relaxed": 0.11}, "of_which_the_images'_correction_in_r²SCAN_eV": 0.1, "to_add_for_a_free_energy_eV": {"against": "0.2 bar of O₂"}}, {"charge": "−2", "starting_structures": "40", "it_is": "a peroxide ion", "bonds": ["O–O at 1.496 Å"], "its_anions": [{"atom": "O", "its_metals_(and_how_many_O_each_has)": "Ga at 2.00 Å (4 O), Ga at 2.12 Å (4 O)", "Bader_charge_e": -0.73}, {"atom": "O", "its_metals_(and_how_many_O_each_has)": "Ga at 2.02 Å (4 O), In at 2.21 Å (4 O)", "Bader_charge_e": -0.73}], "from_the_chosen_site_Å": 3.16, "film's_change": {"furthest_move": "O by 1.11 Å", "move_over_0.5_Å": "3 O and 1 In", "bonds_broken": "1 In–O and 1 Ga–O", "bonds_made": "1 In–O and 1 Ga–O"}, "atoms_within_3.5_Å_xyz": "O -0.23 0.32 0.64; O 0.23 -0.32 -0.64; In 1.96 1.07 -0.73; Ga -1.21 2.00 -0.20; Ga -0.41 -0.98 2.15; Ga -0.43 -2.16 -1.12; O -1.25 -2.06 0.82; O 0.57 2.56 -0.40; O -2.74 0.88 -0.43; Zn -2.89 -0.91 0.55; O 1.32 -1.72 2.27; O 3.15 0.12 0.75; O -0.56 0.54 3.17; O -2.18 -1.85 -1.76; O 0.76 -2.31 -2.46", "its_own_atoms'_wavenumbers_cm⁻¹": [834, 542, 454, 284, 263, 201], "highest_filled_Kohn–Sham_level,_where_it's_over_the_valence_edge_and_lies_at_the_defect,_from_the_conduction_edge_eV": {"HSE06, relaxed": -1.95}, "formation_energy_eV": {"r²SCAN": -0.6, "HSE06": -0.48, "DD-PBE0": -1.4, "HISS": -1.28, "HSE06, relaxed": -0.55}, "of_which_the_images'_correction_in_r²SCAN_eV": 0.47, "to_add_for_a_free_energy_eV": {"against": "0.2 bar of O₂", "100 °C": 0.76}}], "between_the_charges'_forms_in_r²SCAN_Å": {"0 and −1": 2.1, "0 and −2": 5.0, "−1 and −2": 5.8}, "levels_from_the_conduction_edge_eV": {"(0/−2)": {"r²SCAN": -0.43, "HSE06": -0.56, "DD-PBE0": -1.0, "HISS": -0.91, "HSE06, relaxed": -0.59}, "(0/−1)": {"r²SCAN": -0.28, "HSE06": -0.47, "DD-PBE0": -0.94, "HISS": -0.91, "HSE06, relaxed": -0.51}, "(−1/−2)": {"r²SCAN": -0.58, "HSE06": -0.65, "DD-PBE0": -1.07, "HISS": -0.92, "HSE06, relaxed": -0.66}}, "correlation_energy_U,_the_second_electron's_level_less_the_first's_eV": {"r²SCAN": -0.3, "HSE06": -0.17, "DD-PBE0": -0.14, "HISS": -0.01, "HSE06, relaxed": -0.15}, "stablest_of_these_charges_at_the_conduction_edge,_before_any_hop": {"r²SCAN": "−2", "HSE06": "−2", "DD-PBE0": "−2", "HISS": "−2", "HSE06, relaxed": "−2"}, "those_methods_agree_on_it": true, "notes": ["At charge −1, the film doesn't go back once the defect is undone, but in r²SCAN stays 0.14 eV over where it began."], "note_on_the_runs": "A run of rough relaxations has up to four, with the time of all and the steps of the longest.", "run_times": ["rough r²SCAN relaxations of a search, in our DFT code, 8 runs (168 to 170 atoms): 53 to 2,001 s each on 8 vCPUs (AMD EPYC, Intel Xeon).", "rough r²SCAN relaxations of a search, in our DFT code, 29 runs (168 to 170 atoms): 93 to 5,024 s each on 4 vCPUs (AMD EPYC, Intel Xeon).", "relaxations with a learned potential, and not DFT, 2 runs (170 atoms): 7 s each on one shared H100.", "r²SCAN relaxation and single point, in our DFT code (170 atoms): 441 s on 16 vCPUs (Intel Xeon).", "single points in HSE06, DD-PBE0, HISS, with the search for lower states, in our DFT code, 3 runs (170 atoms): 46 to 155 s each on one H100.", "HSE06 relaxation and single point, in our DFT code, 3 runs (170 atoms): 26 to 66 s each on one H100.", "r²SCAN force constants by finite differences, in our DFT code, 4 runs (168 to 170 atoms): 927 to 2,041 s each on 8 vCPUs (Intel Xeon).", "r²SCAN relaxation and single point, in our DFT code, 4 runs (168 to 170 atoms): 224 to 506 s each on 8 vCPUs (AMD EPYC, Intel Xeon).", "the molecule O₂ in each method, in our DFT code (2 atoms): 229 s on 8 vCPUs (AMD EPYC).", "single points in HSE06, DD-PBE0, HISS, with the search for lower states, in our DFT code (168 atoms): 41 s on one H200.", "HSE06 relaxation and single point, in our DFT code (168 atoms): 25 s on one H200.", "single points in r²SCAN, HSE06, DD-PBE0, HISS, with the search for lower states, in our DFT code (168 atoms): 127 s on one H200.", "single points in HSE06, with the search for lower states, in our DFT code (168 atoms): 36 s on one H200."]}